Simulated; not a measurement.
{"formula": "C26H22N4O10Zn2", "space_group": "P-1", "property": "refractive index and optical absorption", "method": {"name": "r²SCAN+rVV10 by independent particles, moved to HSE06's gap, without excitons, local fields, phonons or spin–orbit coupling", "program": "dft", "known_error": "In our tests on 54 crystals with direct gaps over 1.2 eV, it missed the refractive index measured below the gap by 3% on average, while Abbe numbers were about a quarter too high, and absorption near the edge was often only half the measured."}, "notes": ["Local fields would lower the index and the absorption most for light polarised perpendicular to its layers. In our tests on four layered semiconductors, that index less the one within the layers was 0.2 to 0.6 too high, so a large birefringence may be half the real one, and a small one many times too small or of the wrong sign.", "The onsets share the error of HSE06's gap. In our tests on 150 semiconductors to which it gave 1 to 4 eV, HSE06 missed the measured gap by 0.3 eV on average, and was up to about 1 eV too narrow in ionic ones.", "Coordinates of k are in the reciprocal axes of the conventional cell.", "The remaining notes are on the crystal's structure and ground state.", "The gap in r²SCAN+rVV10 is typically 20 to 30% too narrow, by our tests."], "structure": {"cell": {"a": 8.038, "b": 8.299, "c": 10.092, "alpha": 101.07, "beta": 99.79, "gamma": 106.09}, "sites": [["N", "2i", 0.162, 0.2353, 0.4088], ["N", "2i", 0.2879, 0.0518, 0.4744], ["H", "2i", 0.071, 0.9545, 0.734], ["H", "2i", 0.0867, 0.8145, 0.3526], ["H", "2i", 0.0844, 0.8752, 0.9864], ["H", "2i", 0.113, 0.4392, 0.8968], ["H", "2i", 0.1699, 0.0716, 0.1221], ["H", "2i", 0.3007, 0.9306, 0.0958], ["H", "2i", 0.3648, 0.8533, 0.5356], ["H", "2i", 0.4161, 0.3242, 0.5567], ["H", "2i", 0.419, 0.2378, 0.7916], ["H", "2i", 0.4705, 0.2015, 0.2143], ["H", "2i", 0.4794, 0.0638, 0.6464], ["Zn", "2i", 0.1617, 0.467, 0.3902], ["C", "2i", 0.0527, 0.0701, 0.34], ["C", "2i", 0.1301, 0.9543, 0.3798], ["C", "2i", 0.2119, 0.5566, 0.68], ["C", "2i", 0.2029, 0.9821, 0.0449], ["C", "2i", 0.2421, 0.5382, 0.926], ["C", "2i", 0.2619, 0.5169, 0.1712], ["C", "2i", 0.3027, 0.2202, 0.489], ["C", "2i", 0.3129, 0.6138, 0.8276], ["C", "2i", 0.3392, 0.5923, 0.0639], ["C", "2i", 0.4252, 0.9891, 0.5386], ["C", "2i", 0.4276, 0.1993, 0.996], ["C", "2i", 0.4783, 0.7442, 0.8654], ["C", "2i", 0.5036, 0.7216, 0.102], ["O", "2i", 0.0497, 0.462, 0.6504], ["O", "2i", 0.1356, 0.3793, 0.1382], ["O", "2i", 0.2713, 0.0688, 0.9467], ["O", "2i", 0.2919, 0.6007, 0.5885], ["O", "2i", 0.3289, 0.6045, 0.2992]], "relaxed_in": "r²SCAN+rVV10", "starting_structure": "a measured one from the Crystallography Open Database"}, "values": {"refractive_index_at_long_wavelengths": 1.75, "electronic_permittivity": 3.06, "refractive_index_at_589_nm": 1.79, "refractive_index_at_589_nm_by_polarisation": {"at 39° from b": 1.61, "at 32° from c": 1.85, "at 56° from a": 1.91}, "birefringence_at_long_wavelengths": 0.268, "birefringence_at_589_nm": 0.303, "abbe_number": 21, "onset_of_direct_absorption_at_1_per_μm_eV": 3.82, "onset_above_band_gap_eV": 0.02, "onset_of_direct_absorption_at_10_per_μm_eV": 3.92, "direct_absorption_at_589_nm_per_μm": 0, "efficiency_of_an_ideal_solar_cell_0.5_μm_thick_by_direct_absorption_percent": 0.2}, "ground_state": {"method": "r²SCAN+rVV10", "program": "dft", "energy_above_hull_meV_per_atom": 203, "magnetic_order": "none"}, "notes_on_the_results": {"notes": ["Every transition is moved up by 0.80 eV, which makes the least direct gap 3.80 eV, as in HSE06. That is also its band gap.", "The transition across r²SCAN+rVV10's least direct gap, at the zone-boundary point k = (0.5, −0.5, 0.5), is forbidden or nearly so: its Kane energy 2|p|²/m is under 0.01 eV. The first transition at that point whose mean Kane energy is 1 eV or more lies 1.91 eV higher.", "Some polarisation reaches 1 per μm at 3.81 eV, and at 5.13 eV all of them do, a spread of 1.32 eV. The first polarisation lies at 24° from c and the last at 29° from b, 76° apart. In between, the strongest absorption falls back to 0.14 per μm, at 4.45 eV.", "Up to 11 eV, the mean ε₂, smoothed by 0.1 eV, has peaks of 1.5 at 4.0 eV, 2.5 at 5.2 eV, 3.3 at 6.1 eV and 3.0 at 6.8 eV."]}, "run_times": {"this_property": ["HSE06 single point with band energies (64 atoms, 12 k-points, bands at 6 k-points): 47 s on 32 vCPUs (AMD EPYC).", "r²SCAN+rVV10 single point with independent-particle optics, 2 runs (64 atoms, 30 k-points): 37 s (1 k-point for the optics, 89 empty bands) and 9.7 min (152 empty bands, k·p interpolation between the k-points) on 16 vCPUs (AMD EPYC).", "Together these used 3.2 vCPU-hours."]}}